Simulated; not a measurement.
{"formula": "MnInBr3", "space_group": "Pnma", "property": "phonon spectrum", "method": {"name": "harmonic phonons by finite displacements in r²SCAN+U+rVV10", "program": "Our DFT code for the forces and phonopy 4.13 for the interpolation, with our own scripts for the force constants and sums", "known_error": "In our tests of r²SCAN, 11 of 136 crystals with a measured structure had an imaginary mode, and in 7 crystals whose lowest mode was at 20i to 73i cm⁻¹, VASP's lay within 9 cm⁻¹ of it."}, "notes": ["The force constants are from frozen waves at 8 distinct wavevectors, on a superlattice that is at least 7 Å across.", "The LO–TO splitting is from Born charges and ε∞ found by perturbation theory in our DFT code with PBEsol+U, on the crystal as relaxed in PBEsol+U, with a U of 3.9 eV on Mn, so the longitudinal modes and the highest frequency are less sure than the rest.", "The optical frequencies at Γ are without the shift of the longitudinal modes.", "The zone's boundary is listed only where a wave doubles the cell.", "The dispersion's lines are in the reciprocal axes of the conventional cell, and run from Γ up to the wave that doubles the primitive cell. A point with * is interpolated, which is least sure for the lowest branches, and can make a real mode imaginary. At ζ = 0 the longitudinal modes have their shift for that direction. On a superlattice under 10 Å across, a low mode with * can be off by half or more, as one was in our test of HfVGe. A mode with * that lies below the lowest calculated one may be the interpolation's own error.", "A negative frequency is an imaginary one.", "Wavevectors q are in the reciprocal axes of the conventional cell.", "The remaining notes are on the crystal's structure and ground state.", "In our tests on five chlorides and bromides, the gap in r²SCAN with a U was up to 1.5 eV too narrow.", "r²SCAN+U+rVV10 can choose the wrong magnetic order, or give one to a crystal that really has none."], "caution": "Some of these results are doubtful; see the notes after them.", "values": {"has_imaginary_modes": true, "most_imaginary_frequency_cm-1": -10, "most_imaginary_at": "q = (0, 1/2, 1/2)", "highest_frequency_cm-1": 213, "optical_frequencies_at_gamma_cm-1": [26, 28, 29, 31, 36, 36, 38, 38, 45, 47, 47, 47, 48, 49, 51, 58, 59, 61, 67, 67, 71, 71, 71, 74, 76, 82, 82, 84, 86, 87, 88, 89, 90, 90, 92, 102, 102, 107, 118, 119, 126, 138, 138, 144, 145, 145, 145, 146, 147, 165, 171, 175, 176, 188, 195, 204, 212], "highest_longitudinal_frequency_at_gamma_cm-1": 213, "frequencies_at_zone_boundary_cm-1": {"q = (0, 1/2, 1/2)": [-10, -10, 28, 28, 31, 31, 38, 38, 38, 38, 58, 58, 63, 63, 66, 66, 70, 70, 73, 73, 76, 76, 81, 81, 81, 81, 90, 90, 91, 91, 93, 93, 96, 96, 100, 100, 101, 101, 104, 104, 115, 115, 116, 116, 138, 138, 140, 140, 146, 146, 147, 147, 171, 171, 171, 171, 193, 193, 194, 194], "q = (0, 1/2, 0)": [-9, -9, 28, 28, 31, 31, 38, 38, 38, 38, 57, 57, 63, 63, 67, 67, 71, 71, 72, 72, 76, 76, 78, 78, 83, 83, 89, 89, 91, 91, 94, 94, 95, 95, 99, 99, 101, 101, 104, 104, 115, 115, 117, 117, 138, 138, 140, 140, 146, 146, 146, 146, 170, 170, 172, 172, 193, 193, 194, 194], "q = (0, 0, 1/2)": [16, 16, 17, 17, 27, 27, 34, 34, 38, 38, 38, 38, 45, 45, 47, 47, 53, 53, 60, 60, 70, 70, 70, 70, 75, 75, 75, 75, 83, 83, 86, 86, 87, 87, 89, 89, 92, 92, 102, 102, 113, 113, 123, 123, 138, 138, 144, 144, 145, 145, 147, 147, 168, 168, 176, 176, 200, 200, 213, 213], "q = (1/2, 0, 0)": [22, 22, 29, 29, 31, 31, 32, 32, 36, 36, 38, 38, 45, 45, 52, 52, 53, 53, 55, 55, 68, 68, 70, 70, 72, 72, 74, 74, 82, 82, 86, 86, 88, 88, 91, 91, 93, 93, 103, 103, 117, 117, 121, 121, 141, 141, 143, 143, 143, 143, 149, 149, 171, 171, 182, 182, 201, 201, 204, 204], "q = (1/2, 0, 1/2)": [24, 24, 26, 26, 30, 30, 31, 31, 37, 37, 38, 38, 47, 47, 52, 52, 53, 53, 61, 61, 62, 62, 70, 70, 73, 73, 73, 73, 82, 82, 86, 86, 87, 87, 91, 91, 96, 96, 100, 100, 116, 116, 124, 124, 141, 141, 143, 143, 143, 143, 149, 149, 172, 172, 178, 178, 200, 200, 206, 206], "q = (1/2, 1/2, 0)": [29, 29, 29, 29, 37, 37, 37, 37, 42, 42, 42, 42, 66, 66, 66, 66, 72, 72, 72, 72, 77, 77, 77, 77, 87, 87, 87, 87, 92, 92, 92, 92, 95, 95, 95, 95, 104, 104, 104, 104, 115, 115, 115, 115, 139, 139, 139, 139, 147, 147, 147, 147, 172, 172, 172, 172, 193, 193, 193, 193], "q = (1/2, 1/2, 1/2)": [29, 29, 29, 29, 37, 37, 37, 37, 42, 42, 42, 42, 66, 66, 66, 66, 72, 72, 72, 72, 77, 77, 77, 77, 87, 87, 87, 87, 93, 93, 93, 93, 95, 95, 95, 95, 104, 104, 104, 104, 115, 115, 115, 115, 139, 139, 139, 139, 147, 147, 147, 147, 172, 172, 172, 172, 193, 193, 193, 193]}, "dispersion_cm-1": {"(ζ, 0, 0)": {"ζ = 0": [0, 0, 0, 26, 28, 29, 31, 35, 38, 38, 42, 45, 47, 47, 48, 49, 50, 55, 58, 59, 61, 67, 71, 71, 71, 74, 76, 82, 82, 84, 86, 87, 87, 88, 89, 90, 90, 102, 102, 103, 108, 118, 119, 126, 138, 138, 144, 145, 145, 145, 146, 147, 171, 175, 176, 188, 195, 195, 204, 213], "ζ = 1/4*": [14, 17, 20, 27, 29, 30, 31, 35, 38, 38, 41, 43, 43, 45, 47, 51, 51, 56, 57, 60, 61, 66, 70, 72, 74, 75, 76, 78, 79, 83, 85, 86, 86, 88, 90, 90, 92, 100, 101, 103, 111, 119, 119, 124, 139, 139, 143, 144, 144, 144, 147, 149, 169, 174, 178, 189, 194, 199, 204, 210], "ζ = 1/2": [22, 22, 29, 29, 31, 31, 32, 32, 36, 36, 38, 38, 45, 45, 52, 52, 53, 53, 55, 55, 68, 68, 70, 70, 72, 72, 74, 74, 82, 82, 86, 86, 88, 88, 91, 91, 93, 93, 103, 103, 117, 117, 121, 121, 141, 141, 143, 143, 143, 143, 149, 149, 171, 171, 182, 182, 201, 201, 204, 204]}, "(0, ζ, 0)": {"ζ = 0": [0, 0, 0, 26, 28, 29, 31, 35, 36, 38, 44, 45, 47, 47, 47, 48, 49, 51, 58, 59, 61, 67, 67, 71, 71, 74, 76, 82, 82, 83, 84, 87, 87, 88, 89, 90, 90, 92, 102, 102, 107, 118, 119, 126, 138, 144, 145, 145, 145, 146, 147, 165, 171, 175, 176, 182, 188, 195, 204, 212], "ζ = 1/4*": [26, 27, 27, 28, 33, 39, 42, 43, 43, 47, 49, 49, 49, 53, 55, 55, 56, 61, 68, 69, 74, 74, 76, 77, 78, 78, 79, 83, 83, 85, 87, 89, 90, 93, 95, 96, 99, 103, 109, 109, 112, 113, 115, 116, 140, 141, 141, 141, 154, 156, 157, 159, 164, 164, 172, 178, 183, 192, 193, 195], "ζ = 5/12*": [-13, 11, 29, 31, 32, 33, 37, 40, 40, 40, 53, 58, 61, 62, 63, 67, 68, 71, 71, 72, 73, 76, 77, 79, 80, 83, 86, 89, 89, 89, 92, 93, 94, 94, 96, 99, 105, 105, 108, 111, 115, 115, 116, 117, 137, 138, 139, 140, 145, 145, 148, 148, 169, 171, 172, 172, 189, 191, 195, 195], "ζ = 1/2": [-9, -9, 28, 28, 31, 31, 38, 38, 38, 38, 57, 57, 63, 63, 67, 67, 71, 71, 72, 72, 76, 76, 78, 78, 83, 83, 89, 89, 91, 91, 94, 94, 95, 95, 99, 99, 101, 101, 104, 104, 115, 115, 117, 117, 138, 138, 140, 140, 146, 146, 146, 146, 170, 170, 172, 172, 193, 193, 194, 194]}, "(0, 0, ζ)": {"ζ = 0": [0, 0, 0, 26, 28, 29, 31, 35, 36, 38, 38, 45, 47, 47, 48, 49, 51, 54, 58, 61, 67, 67, 71, 71, 71, 74, 76, 81, 82, 82, 86, 87, 87, 88, 89, 90, 90, 92, 102, 103, 107, 118, 119, 126, 138, 138, 145, 145, 145, 145, 146, 147, 165, 173, 175, 176, 195, 204, 211, 212], "ζ = 1/4*": [9, 9, 14, 23, 23, 32, 34, 34, 35, 38, 38, 44, 45, 46, 48, 48, 52, 54, 59, 61, 68, 70, 71, 71, 71, 74, 76, 79, 82, 82, 86, 86, 87, 88, 89, 89, 90, 93, 102, 103, 109, 116, 121, 125, 138, 138, 144, 144, 145, 145, 146, 147, 166, 171, 176, 176, 196, 203, 212, 213], "ζ = 1/2": [16, 16, 17, 17, 27, 27, 34, 34, 38, 38, 38, 38, 45, 45, 47, 47, 53, 53, 60, 60, 70, 70, 70, 70, 75, 75, 75, 75, 83, 83, 86, 86, 87, 87, 89, 89, 92, 92, 102, 102, 113, 113, 123, 123, 138, 138, 144, 144, 145, 145, 147, 147, 168, 168, 176, 176, 200, 200, 213, 213]}}, "density_of_states": {"bin_width_cm-1": 20, "percent_of_modes": [1, 12, 13, 16, 19, 11, 3, 10, 7, 6, 1], "percent_imaginary": 0.1}, "mean_frequency_cm-1": null, "zero_point_energy_meV_per_atom": null, "vibrational_entropy_J_per_K_mol_atoms": null, "isochoric_heat_capacity_J_per_K_mol_atoms": null}, "structure": {"cell": {"a": 9.398, "b": 3.961, "c": 15.195}, "sites": [["Mn", "4c", 0.1626, 0.25, 0.0559], ["In", "4c", 0.4611, 0.25, 0.8245], ["Br", "4c", 0.0241, 0.25, 0.8967], ["Br", "4c", 0.1706, 0.25, 0.4965], ["Br", "4c", 0.2792, 0.25, 0.2118]], "relaxed_in": "r²SCAN+U+rVV10 (U = 1.7 eV on Mn)", "starting_structure": "a calculated one from the Materials Project"}, "ground_state": {"method": "r²SCAN+U+rVV10", "program": "our DFT code", "energy_above_hull_meV_per_atom": 0, "magnetic_order": "antiferromagnetic"}, "notes_on_the_results": {"notes": ["There are imaginary modes at 2 of the 8 wavevectors that were calculated. The lowest calculated mode is 10i cm⁻¹ at q = (0, 1/2, 1/2). It has 68% of its kinetic energy on Br and 30% on In. Br moves furthest. So the crystal would probably distort at 0 K, unless zero-point motion prevents it. Heat can make such a structure stable, which harmonic phonons can't show.", "The sums over the modes don't count as values, since they need every mode to be real. With every imaginary mode, which is 0.1% of all, taken as a real one of the same size, the sums over the zone give a mean frequency of 96 cm⁻¹, a zero-point energy of 17.8 meV per atom, and at 298 K an entropy of 48.3 and a heat capacity of 24.4 J/(K·mol of atoms). The lowest gap in the spectrum runs from 126 to 136 cm⁻¹.", "The forces are those of its calculated antiferromagnetic order at 0 K."]}, "run_times": {"this_property": ["Our DFT code, r²SCAN+U+rVV10 single point, 83 runs (spin-polarised): from 23 s (20 atoms, 48 k-points) to 1.9 min (40 atoms, 24 k-points) on 16 vCPUs (AMD EPYC), summing to 97 min.", "Our DFT code, PBEsol+U single point (20 atoms, 20 k-points, spin-polarised): 16 s on 4 vCPUs (Intel Xeon Gold 6455B).", "Our DFT code, PBEsol+U relaxation (20 atoms, 20 k-points, spin-polarised, 6 steps): 59 s on 4 vCPUs (Intel Xeon 6975P-C).", "Our DFT code, PBEsol+U relaxation (20 atoms, 72 k-points, spin-polarised, 2 steps): 3 s on one H100 GPU.", "Our DFT code, PBEsol+U single point with band energies, 4 runs (20 atoms, 72 k-points, spin-polarised): from 12 s (bands at 12 k-points) to 19 s (bands at 48 k-points) on 16 vCPUs (AMD EPYC), summing to 58 s.", "Our DFT code, PBEsol+U single point with band energies, 2 runs (20 atoms, 72 k-points, spin-polarised): 37 s (bands at 19 k-points) and 56 s (bands at 16 k-points) on 4 vCPUs (Intel Xeon 6975P-C).", "Our DFT code, PBEsol+U DFPT permittivity and Born charges with their ground state (20 atoms, 36 k-points, 336-point k-mesh for the field's response in a reduced basis, spin-polarised): 7.0 min on 32 vCPUs (Intel Xeon).", "phonopy, phonon spectrum and thermal properties from given force constants (20 atoms): 3 s on 4 vCPUs (AMD EPYC).", "phonopy, phonon density of states from given force constants (20 atoms): 2 s on 4 vCPUs (AMD EPYC).", "phonopy, phonon dispersion from given force constants (20 atoms): 2 s on 4 vCPUs (AMD EPYC).", "Together these used 30 vCPU-hours and 3 s of an H100."]}}